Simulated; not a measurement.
{"subject": "Diffusion of one Y adatom on TiN(111), with a full layer of NH in the places of the next N", "series": ["Adatoms on TiN(111), with a full layer of NH in the places of the next N, in which the adatom changes"], "substrate": "The cell has Ti₄₈H₁₂N₄₈O₁₂ and one adatom, in 10.35 × 10.35 Å at 120°, and is 25.9 Å high. The slab was cut from the bulk crystal, with 7 atomic layers, of which 4 are Ti. The lowest 3 are held at the bulk's places. A held layer of O covers its back. Its lattice constants are r²SCAN+rVV10's. The full, ordered layer is an idealised ending. The clean slab was relaxed in each semilocal method, also from one random shake, which found nothing lower by over 0.02 eV.", "method": {"r²SCAN+rVV10": "Plane-wave PAW in the DFT code, with a cutoff of 570 eV (the middle of a smooth one), 3 × 3 k-points centred on Γ, Gaussian smearing of 0.15 eV extrapolated to zero, and a dipole correction. Spin is collinear, with a free moment. Each site and saddle is converged to 0.03 eV/Å on DFT's own forces, and each saddle's DFT curvature along its path is negative or nearly zero, unless a doubt says otherwise. Forces had an SCF tolerance of 1e-6 eV an atom, which is looser than the default. Each energy had the default, and the program's search for lower electronic states.", "rev-vdW-DF2": "Converged in the same way in the same cell, with a cutoff of 510 eV. r²SCAN+rVV10's points didn't give its barriers, so it had a search of its own, from those paths.", "RPBE": "Converged in the same way in the same cell, with a cutoff of 510 eV. r²SCAN+rVV10's points didn't give its barriers, so it had a search of its own, from those paths.", "search": "The learned potential PET-MAD-S v1.6.0, corrected to this case's 42 r²SCAN+rVV10 points, proposed the structures. From 6 unlike places it found 4 sites and traced 6 paths between sites. Exchange with the surface's atoms isn't covered. Every energy here is DFT's, but which sites a saddle joins, and the stability of each point in other directions, rest on that corrected potential. Two uncorrected potentials also relaxed starts on and between the surface's caps, and gave no new low site.", "left_out": "The energies have no zero-point or thermal part, and no spin–orbit coupling. The cell is neutral, and the surface has no defects but those named."}, "known_errors": ["Against 87 measured barriers on flat faces, mostly of metals, r²SCAN+rVV10's median error is 26% (0.08 eV), more often too high than too low, which misses our mark of 20%. Between cases that share an adatom or a substrate and differ by over 0.1 eV, it has the right order in 169 of 186 pairs, with a mean error of 47% of the mean difference. The measurements have errors too, and those of different laboratories sometimes differ severalfold. Only 9 of them aren't on metals (Ge(001), Si(001), TiO2(110), graphene), and there the median error is 31% (0.09 eV), or 26% in PBEsol.", "Against 26 measured adsorption energies of metal atoms, nearly all on metals, r²SCAN+rVV10's median error is 26% (0.53 eV; always guessing the measured median gives 15%), and it binds too strongly in 21. That misses our mark of 10%.", "A harder search from other starts, begun on another potential, was made for 19 random cases of this sort (4 slower ones, on the less symmetric faces above all, had not ended, and may do worse). It changed 1 of 18 barriers by over 0.03 eV (+0.12 eV), and 3 more had a value in only one of the searches. Rearranged structures are only met by chance, and it met one over 0.1 eV below the usual search's lowest in 4 of those cases. In one its lowest site was 0.1 eV (3%) lower.", "Thicker or wider slabs of this sort weren't tried with an adatom."], "meanings": "An adsorption energy is from the clean slab and the free atom, and is negative where the atom binds. A barrier for hopping is the highest saddle on the lowest route that was found from the adatom's lowest site to a copy of it, less that site's energy. A structure counts as rearranged, and not as a site, if an atom of the slab has left its place, or if the adatom lies over 2 Å below where it would touch the slab from above (by covalent radii). Hydrogen isn't counted in that height, and at a site the hydrogens may have turned, and one may have left its atom, by up to 4.2 Å.", "doubts": ["Some of these results are doubtful; see the notes after them."], "energies_eV": {"barrier for hopping, in the easiest direction": {"rev-vdW-DF2": 1.318}, "adsorption energy": {"r²SCAN+rVV10": -5.513, "rev-vdW-DF2": -5.445, "RPBE": -4.789}}, "not_found": ["r²SCAN+rVV10 has no barrier for hopping in the easiest direction, as it didn't converge on a saddle at the top of the path.", "RPBE has no barrier for hopping in the easiest direction, as it didn't converge on a saddle at the top of the path."], "agreement_between_methods": ["The adsorption energy spans 0.724 eV among these 3 methods, or 14% of their mean size.", "They agree on the sign of each energy that more than one of them gives."], "rates_per_second": {"about": "At 25, 100, 250 and 400 °C, for crossing one copy of that saddle from the site that its barrier counts from, by transition-state theory with no tunnelling or recrossing. The prefactors haven't been checked against measurements, and an error of 0.1 eV in a barrier changes a rate 49-fold at 25 °C and 5.6-fold at 400 °C.", "hopping, in the easiest direction": {"prefactor": "6.2e12, 7.8e12, 1.1e13, 1.4e13 (assumed to be kT/h, so these rates may be tenfold off or more)", "rev-vdW-DF2": "3.3e-10, 1.2e-5, 2.2e0, 1.9e3"}}, "sites_and_saddles_in_r²SCAN+rVV10": {"lowest site": {"nearest_neighbours_A": "1 H at 2.08, 1 N at 2.16, 2 N at 2.26, 2 H at 2.57, 2 Ti at 3.11, 1 Ti at 3.25", "height_over_the_clean_slab's_outermost_atom_A": 0.5, "most_displaced_atom_of_the_slab": "H, by 2.96 Å, with its neighbours 1 Y at 2.08 Å", "adatom's_Bader_charge_e": 2.01, "adatom's_Hirshfeld_moment_muB": 0.0, "change_in_the_work_function_eV": 1.18, "atoms_around_the_adatom_A": "Y 0.00 0.00 0.00; H 0.03 -0.09 2.08; N 0.77 -1.33 -1.52; N -1.78 0.15 -1.39; N 0.77 1.61 -1.39; H -2.48 0.17 -0.64; H 1.10 2.23 -0.64; Ti -0.95 -1.38 -2.62; Ti 1.67 0.13 -2.62; Ti -0.97 1.69 -2.60; H -1.86 -2.89 -0.50; H 3.43 0.16 -0.50; N -1.82 -2.84 -1.51; N 3.38 0.16 -1.51; H -1.84 3.20 -0.49; N -0.10 0.17 -3.81; N -1.82 3.15 -1.50; Ti 1.61 -2.79 -2.51"}, "other site 1": {"energy_over_the_lowest_site_eV": 0.677, "nearest_neighbours_A": "1 H at 2.08, 1 N at 2.14, 2 N at 2.34, 2 H at 2.64, 1 Ti at 2.80", "height_over_the_clean_slab's_outermost_atom_A": 0.56, "most_displaced_atom_of_the_slab": "H, by 2.93 Å, with its neighbours 1 Y at 2.08 Å", "adatom's_Bader_charge_e": 2.04, "adatom's_Hirshfeld_moment_muB": 0.0, "change_in_the_work_function_eV": 1.07, "atoms_around_the_adatom_A": "Y 0.00 0.00 0.00; H -0.08 -0.13 2.07; N -0.72 -1.25 -1.58; N -0.73 1.69 -1.44; N 1.83 0.21 -1.44; H -0.76 2.42 -0.72; H 2.48 0.56 -0.72; Ti 0.15 0.26 -2.79; H -3.44 0.28 -0.54; H 1.96 -2.84 -0.54; N -3.32 0.24 -1.55; N 1.87 -2.76 -1.55; Ti -2.41 -1.25 -2.57; Ti 0.12 -2.72 -2.57; H 1.90 3.29 -0.55; Ti -2.46 1.73 -2.63; Ti 2.73 -1.27 -2.63; N 1.86 3.22 -1.57; N -1.58 0.25 -3.87; N 1.01 -1.25 -3.87"}}, "in_the_other_searches": {"rev-vdW-DF2": {"lowest site": {"nearest_neighbours_A": "1 H at 2.08, 1 N at 2.15, 2 N at 2.27, 2 H at 2.58, 2 Ti at 3.11, 1 Ti at 3.26", "size_of_the_adatom's_moment_muB": 0.0}, "saddle of the easiest hop": {"nearest_neighbours_A": "1 H at 2.10, 1 H at 2.11, 1 N at 2.21, 1 N at 2.30, 1 N at 2.34, 1 H at 2.36, 1 Ti at 3.11, 1 Ti at 3.16, 1 Ti at 3.19", "size_of_the_adatom's_moment_muB": 0.0}}, "RPBE": {"lowest site": {"nearest_neighbours_A": "1 H at 2.09, 1 N at 2.16, 2 N at 2.27, 2 H at 2.60, 2 Ti at 3.14, 1 Ti at 3.29", "size_of_the_adatom's_moment_muB": 0.0}}}, "clean_surface": {"work_function_eV": {"r²SCAN+rVV10": 2.51, "rev-vdW-DF2": 2.86, "RPBE": 2.53}, "top_layer's_d_band_centre_from_the_Fermi_level_eV": {"r²SCAN+rVV10": {"Ti": 1.07}}}, "free_atom": {"moment_muB": {"r²SCAN+rVV10": 1.0, "rev-vdW-DF2": 1.0, "RPBE": 1.0}}, "notes_on_the_results": {"doubts": ["At the lowest site one N–H bond has gone from 1.01 to 3.87 Å, with that H 2.08 Å from the adatom. So the adsorption energy includes a partial or whole reaction with the surface, and a hop may break and remake such bonds. Routes on which the atom carries that H away weren't counted, and may be far easier."]}, "run_times": ["r²SCAN+rVV10 relaxation of a clean slab (120 atoms): 717 s on 16 vCPUs (AMD EPYC).", "search for sites and paths on the learned potential PET-MAD-S v1.6.0 (121 atoms): 454 s on 8 vCPUs (Intel Xeon).", "r²SCAN+rVV10 single points that steer the search in the DFT code, 8 runs (121 atoms): 17 to 25 s each on one H100.", "search for sites and paths on the learned potential PET-MAD-S v1.6.0, corrected to the DFT points so far, 22 runs (121 atoms): 276 to 3,481 s each on 8 vCPUs (AMD EPYC, Intel Xeon).", "r²SCAN+rVV10 points that settle a minimum, and its search for lower states, in the DFT code, 3 runs (121 atoms): 49 to 70 s each on one H100.", "r²SCAN+rVV10 points that settle a saddle, and its search for lower states, in the DFT code, 6 runs (121 atoms): 43 to 61 s each on one H100.", "search for sites between the caps, on the learned potential PET-MAD-S v1.6.0 (121 atoms): 71 s on 16 vCPUs (AMD EPYC).", "search for sites between the caps, on the learned potential PET-OMAD-S v1.0.0 (121 atoms): 72 s on 16 vCPUs (AMD EPYC).", "r²SCAN+rVV10 single point of a clean slab, with the search for lower states, in the DFT code (120 atoms): 526 s on 16 vCPUs (AMD EPYC).", "r²SCAN+rVV10 states of a free atom in the DFT code (1 atoms): 90 s on 8 vCPUs (AMD EPYC).", "rev-vdW-DF2 relaxation of a clean slab, 2 runs (120 atoms): 29 to 290 s each on 16 vCPUs (AMD EPYC).", "rev-vdW-DF2 single point of a clean slab, with the search for lower states, in the DFT code (120 atoms): 359 s on 16 vCPUs (AMD EPYC).", "rev-vdW-DF2 states of a free atom in the DFT code (1 atoms): 54 s on 8 vCPUs (AMD EPYC 9755).", "rev-vdW-DF2 points that settle a minimum, and its search for lower states, in the DFT code, 3 runs (121 atoms): 36 to 48 s each on one H100.", "rev-vdW-DF2 single points that steer the search in the DFT code, 8 runs (121 atoms): 11 to 36 s each on one H100.", "rev-vdW-DF2 points that settle a saddle, and its search for lower states, in the DFT code, 5 runs (121 atoms): 35 to 50 s each on one H100.", "RPBE relaxation of a clean slab, 2 runs (120 atoms): 26 to 281 s each on 16 vCPUs (AMD EPYC).", "RPBE single point of a clean slab, with the search for lower states, in the DFT code (120 atoms): 257 s on 16 vCPUs (AMD EPYC).", "RPBE states of a free atom in the DFT code (1 atoms): 54 s on 8 vCPUs (Intel Xeon).", "RPBE points that settle a minimum, and its search for lower states, in the DFT code, 2 runs (121 atoms): 36 to 39 s each on one H100.", "RPBE single points that steer the search in the DFT code, 8 runs (121 atoms): 12 to 22 s each on one H100.", "RPBE points that settle a saddle, and its search for lower states, in the DFT code, 5 runs (121 atoms): 40 to 78 s each on one H100."]}